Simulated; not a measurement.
{"formula": "Bi2WO6", "space_group": "Pca2_1", "property": "an insulator's gap by self-consistent GW, the same whatever the starting functional", "method": {"name": "QSGW, starting from the crystal as relaxed in r²SCAN", "program": "VASP 6.6.1; our DFT code", "as_run": ["QSGW, by VASP on top of our DFT code's G₀W₀, on the structure that r²SCAN relaxed in our DFT code, without spin–orbit coupling or phonons. Starting from HSE06, the levels and orbitals are iterated in both G and the screening."], "by_quantity": ["band gap, least direct gap: QSGW"], "in_general": "Quasiparticle self-consistent GW iterates the levels and orbitals until they reproduce themselves, so it doesn't depend on the starting functional. Its screening lacks the attraction between electrons and holes and is too weak, so its gaps were 0.55 eV wider than measured ones on average over 154 crystals (Großmann and colleagues, 2025). Spin–orbit coupling and phonons, which both narrow gaps, are left out. Our DFT code calculates the first step and VASP the further cycles. Our own scripts extrapolate the first step in plane waves and k-points, add the cycles' change, corrected for their coarse mesh, and interpolate onto denser bands."}, "notes": ["QSGW, by VASP on top of our DFT code's G₀W₀, on the structure that r²SCAN relaxed in our DFT code, without spin–orbit coupling or phonons. Starting from HSE06, the levels and orbitals are iterated in both G and the screening."], "caution": "Some of these results are doubtful; see the notes after them.", "structure": {"cell": {"a": 5.48, "b": 16.569, "c": 5.5}, "sites": [["Bi", "4a", 0.0228, 0.0768, 0], ["Bi", "4a", 0.0242, 0.5768, 0.4917], ["W", "4a", -0.0042, 0.7503, 0.0297], ["O", "4a", 0.0701, 0.1422, 0.6092], ["O", "4a", 0.0755, 0.643, 0.0977], ["O", "4a", 0.2149, 0.7694, 0.7952], ["O", "4a", 0.2283, 0.2688, 0.8498], ["O", "4a", 0.2356, 1.0003, 0.2863], ["O", "4a", 0.2352, 0.5005, 0.7766]], "relaxed_in": "r²SCAN", "starting_structure": "a measured one from the Crystallography Open Database"}, "values": {"band_gap_by_QSGW_in_eV": 4.43, "least_direct_gap_by_QSGW_in_eV": 4.43}, "notes_on_the_results": {"notes": ["Band gap by QSGW: 4.43 eV, direct, at Γ. Other k-points, in another valley or along a flat band, lie so near an edge in energy that whether the gap is direct is too close to tell. Taken at face value, the valence band is 0.03 eV lower at a point near k = (0.17, 0, 0.2) than at Γ, and the conduction band is 0.04 eV higher at a point near k = (0.17, 0.5, 0) than at Γ. Here k is in the reciprocal axes of the conventional cell.", "Between the two edge states HSE06 gives a gap of 3.37 eV, one step of GW from it gives 3.91 and QSGW gives 4.43.", "Spin–orbit coupling narrows r²SCAN's gap by 0.07 eV, which isn't included."], "on_the_method": {"caveats": ["The numerical error is about ±0.20 eV, its largest part from the last cycles' scatter."], "uncertainty_of_the_calculation": {"band gap": "0.2 eV"}}}, "run_times": {"this_calculation": ["Our DFT code, G₀W₀@HSE06 quasiparticle energies with their ground state (36 atoms, 4 k-points, 1,294 bands, 100 eV screening cutoff): 82 s on 16 vCPUs (AMD EPYC).", "Our DFT code, G₀W₀@HSE06 quasiparticle energies with their ground state (36 atoms, 12 k-points, 1,294 bands, 100 eV screening cutoff): 3.1 min on 60 vCPUs (AMD EPYC).", "Our DFT code, G₀W₀@r²SCAN quasiparticle energies with their ground state, 2 runs (36 atoms, 2 k-points): 50 s (1,294 bands, 100 eV screening cutoff) and 1.7 min (1,440 bands, 105 eV screening cutoff) on 4 vCPUs (AMD EPYC).", "Our DFT code, G₀W₀@r²SCAN quasiparticle energies with their ground state (36 atoms, 2 k-points, 2,623 bands, 165 eV screening cutoff): 92 s on 16 vCPUs (AMD EPYC).", "Our DFT code, G₀W₀@r²SCAN quasiparticle energies with their ground state (36 atoms, 2 k-points, 4,974 bands, 260 eV screening cutoff): 2.7 min on 60 vCPUs (AMD EPYC).", "Our DFT code, r²SCAN single point with band energies, 2 runs (36 atoms, 18 k-points): 27 s (bands at 5 k-points) and 29 s (bands at 3 k-points) on 4 vCPUs (AMD EPYC).", "Our DFT code, r²SCAN+SOC single point with band energies (36 atoms, 18 k-points, with a search for the band edges over many further k-points): 3.4 min on 16 vCPUs (Intel Xeon)."]}}